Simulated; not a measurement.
{"title": "Electromigration barriers: the Ni adatom on NiSi(011)", "crystal": {"formula": "NiSi", "structure": "MnP type", "space group": "Pnma (62)", "r²SCAN conventional cell's edges in Å, and its angles": [5.111, 3.344, 5.57, 90.0, 90.0, 90.0]}, "face": "An ideal cut, bare and relaxed, with no search for a reconstruction or segregation. It has Si outermost. Of this plane's 4 ideal cuts it's the lowest in r²SCAN, at the exact composition. Of the 5 densest lattice planes that were compared, this has the lowest r²SCAN surface energy, as the mean of a cut's two sides. Those cuts are all between whole layers. A face with only part of its top layer wasn't among them, and can be lower.", "method": "Plane-wave PAW DFT, in a periodic slab of 104 atoms, 8.5 Å thick, with its lowest layers held, about 15 Å of vacuum and a dipole correction, at the perfect crystal's lattice at 0 K, with no spin–orbit coupling or zero-point energy. The learned potential PET-MAD proposed the starting structures, and gives none of the values. Structures and vibrations are r²SCAN's, without spin, with 0.25 eV of Gaussian smearing and k-points about 0.26 Å⁻¹ apart. Energies are single points on an interpolated mesh that is twice as fine, extrapolated from 0.15 eV of smearing to none, each with a search for lower electronic and magnetic states at 0.26 Å⁻¹. PBEsol and RPBE take those structures, scaled to their own volumes of the crystal. The smooth cutoff's middle is 480 eV in r²SCAN and 360 eV in the others. The vibrations of the saddle of hop 5, the saddle of hop 6 and the saddle of hop 10 were run separately, in 29 minutes on an H100, and aren't among its listed runs.", "lab_check": "This method missed its lab check. The main method differed from 11 measured barriers of a metal's own adatom, on faces of Al, Cu, Ir, Rh and W, by 22% on average (9 too high), and gave no value for 1 more. Our limit for passing is 20%. Vacancies, formation energies and compounds' faces are unchecked.", "our_tests": "In r²SCAN, on pure metals, larger slabs moved 47 defects' easiest barriers on average by 5% of their mean size (0.29 eV at most, and 8 by over 10%), their formation energies by 10% (0.22 eV, and 22), and 39 activation energies by 4% (0.28 eV, and 7). Denser k-points moved barriers and activation energies by under 1% on average, and δD's prefactor by up to twofold. Compounds' faces weren't tested so. A search can miss a lower form or route. ", "about": "As this defect travels it carries 1 Ni atom with it. A migration barrier is the highest saddle of the lowest route found on which the defect advances without end, over the lowest form that has the same atoms, which needn't lie on that route. How much it carries depends on its number too, so the activation energy adds its formation energy, with atoms taken from or given to the bulk. That is an effective energy at 300 °C, with the chemical potentials that the bulk's single defects set at the exact composition. δD is its number per area in equilibrium, with its vibrations' entropy, times its diffusion coefficient and an atom's volume, on a terrace with no steps or thermal expansion. Neither δD nor the activation energy is given where it forms for under 0.15 eV in this slab, since a face with so cheap a defect wouldn't stay as it was cut. Rates are from classical harmonic transition-state theory, with the forms in equilibrium with each other, and are poor for barriers under about 0.15 eV. All methods use r²SCAN's vibrations of all the free atoms, in which any mode under 0.6 THz counts as that, but for a saddle's unstable one. Diffusion is that of a walk on the listed hops. A hop with no prefactor of its own takes that of r²SCAN's limiting one, and a form with no vibrations of its own takes the entropy of r²SCAN's lowest. The walk's count of parallel paths can be threefold off. The temperatures stand for a working chip, an accelerated test and the hottest step in making its wiring, at zero pressure. The current's force isn't calculated here. Lengths are in Å, volumes in Å³, charges in e and moments in μB. Bader charges are rough, and are left out where the program found their basins unstable.", "search": {"about": "The potential tried the extra atom's hops, alone and in exchange with a neighbour. The defect could have at most two further misplaced atoms or empty sites, within about 5 Å, and no deeper than 1.6 Å. It sought no saddle over 7 eV. r²SCAN screened the likely hops by single points, and refined the lowest routes by climbing-image elastic bands.", "on the potential": {"forms": 9, "elastic bands": 115}, "in r²SCAN": {"single points": 30, "relaxations": 10, "elastic bands": 15}}, "supercell": [[10.2218, -6.4968, 0.0], [10.2218, 6.4968, 0.0], [0.0, 0.0, 24.0]], "top layers of the clean face, in r²SCAN": {"Si": {"mean Bader charge": 0.39}, "Ni": {"mean Bader charge": -0.49}}, "forms, with energies over each method's lowest": [{"form": 1, "energy, eV": {"r²SCAN": 0.0, "PBEsol": 0.0, "RPBE": 0.0}, "in r²SCAN": {"parts": [{"part": "Ni adatom", "height over the top": 0.5, "straight beneath": "Si, 2.3 down", "neighbours": {"Si": "1 at 2.15, 1 at 2.27", "Ni": "1 at 2.36, 1 at 2.48, 1 at 2.58, 1 at 2.75"}, "Bader charge": -0.26}], "structure": {"elements, in order": "Si24Ni16Si32Ni33", "positions": [[11.8635, -1.8828, 6.5], [11.1356, -5.1312, 6.5], [14.419, -3.475, 7.4558], [13.6911, -0.2266, 7.4558], [11.8635, -0.1616, 9.3671], [11.1356, -3.41, 9.3671], [16.9744, -1.8828, 6.5], [6.0247, 1.3656, 6.5], [9.3081, 3.0218, 7.4558], [18.802, -0.2266, 7.4558], [16.9744, -0.1616, 9.3671], [6.0247, 3.0868, 9.3671], [11.8635, 4.614, 6.5], [11.1356, 1.3656, 6.5], [14.419, 3.0218, 7.4558], [3.4692, -0.2266, 7.4558], [1.6417, -0.1616, 9.3671], [11.1356, 3.0868, 9.3671], [6.7526, -1.8828, 6.5], [16.2465, 1.3656, 6.5], [9.3081, -3.475, 7.4558], [8.5802, -0.2266, 7.4558], [6.7526, -0.1616, 9.3671], [6.0247, -3.41, 9.3671], [10.2611, -1.5266, 8.2363], [12.7381, -4.775, 8.2363], [10.1826, -5.3584, 8.5866], [12.8165, -2.11, 8.5866], [15.372, -1.5266, 8.2363], [7.6271, 1.7218, 8.2363], [5.0717, 1.1384, 8.5866], [7.7056, 4.3868, 8.5866], [10.2611, 4.9703, 8.2363], [12.7381, 1.7218, 8.2363], [10.1826, 1.1384, 8.5866], [12.8165, 4.3868, 8.5866], [5.1501, -1.5266, 8.2363], [7.6271, -4.775, 8.2363], [15.2935, 1.1384, 8.5866], [7.7056, -2.11, 8.5866], [14.4148, -1.8243, 10.3362], [3.4774, 1.4282, 10.3403], [11.8274, -5.0338, 12.2249], [11.1485, -1.7736, 12.2143], [4.1721, -0.2911, 13.2693], [13.7158, -3.565, 13.2611], [11.9054, -3.5199, 14.9747], [0.8693, -0.2823, 14.9797], [9.2994, 4.6751, 10.3357], [8.5869, 1.4236, 10.3351], [6.7317, 1.472, 12.2109], [16.2875, -1.7781, 12.2277], [9.3026, -0.2912, 13.2847], [8.5991, 2.9695, 13.2649], [6.7829, 2.9709, 14.9645], [5.9961, -0.2834, 14.9627], [4.1915, -1.8223, 10.3363], [13.6999, 1.4255, 10.3336], [11.826, 1.4676, 12.2015], [11.1651, 4.7175, 12.2189], [14.4139, -0.2922, 13.2091], [13.7095, 2.9795, 13.2529], [11.887, 2.9592, 14.9636], [11.1463, -0.2931, 15.0198], [9.2948, -1.8256, 10.3379], [8.5844, -5.0709, 10.3401], [16.9418, 1.4654, 12.2415], [6.0517, -1.7781, 12.225], [19.5116, -0.2804, 13.2598], [8.6041, -3.5415, 13.2788], [6.7735, -3.5509, 14.9548], [16.2922, -0.3037, 15.1092], [10.2599, -6.3894, 11.1271], [12.7412, -3.139, 11.1454], [10.1734, -3.7133, 11.4445], [12.8243, -0.4652, 11.4399], [10.2933, -4.8461, 13.9847], [12.7206, -1.6222, 13.9253], [10.225, -2.2266, 14.209], [2.553, 1.0142, 14.2102], [5.1453, 0.1085, 11.1398], [7.6313, 3.3571, 11.127], [5.0672, 2.7864, 11.4444], [17.9393, -0.4599, 11.4482], [5.1881, 1.635, 13.9596], [17.8265, -1.5925, 13.9962], [15.3294, -2.2521, 14.1908], [7.6703, 1.0189, 14.1937], [10.2504, 0.1072, 11.1325], [12.7411, 3.3589, 11.1247], [10.1707, 2.7895, 11.443], [2.6018, -0.4642, 11.443], [10.2852, 1.6454, 13.9633], [12.7037, 4.8996, 13.9798], [10.2193, 4.2718, 14.2018], [12.7601, 1.0519, 14.1876], [15.3784, 0.1146, 11.1251], [7.628, -3.1429, 11.147], [15.2872, 2.7835, 11.4512], [7.7118, -0.463, 11.448], [15.3761, 1.6441, 13.9841], [7.5991, -1.6046, 13.9712], [5.1064, -2.2253, 14.2106], [17.8906, 1.0064, 14.2216], [3.9537, 6.1644, 15.4685]]}}}, {"form": 2, "energy, eV": {"r²SCAN": 0.37, "PBEsol": 0.49, "RPBE": 0.26}, "in r²SCAN": {"parts": [{"part": "Ni adatom", "height over the top": 1.3, "straight beneath": "Si, 9.8 down", "neighbours": {"Si": "2 at 2.14", "Ni": "1 at 2.51, 1 at 2.60"}}]}}, {"form": 3, "energy, eV": {"r²SCAN": 0.46, "PBEsol": 0.59, "RPBE": 0.52}, "in r²SCAN": {"parts": [{"part": "Ni on Si's site", "site's depth under the top": 0.0, "moment": 0.82}, {"part": "Si adatom", "height over the top": 0.61, "straight beneath": "Si, 8.1 down", "neighbours": {"Ni": "1 at 2.29, 1 at 2.32, 1 at 2.64, 1 at 2.69", "Si": "1 at 2.43, 1 at 2.56"}}], "the parts' distances from each other, from an antisite's lattice site": [2.76]}}, {"form": 4, "energy, eV": {"r²SCAN": 0.55, "PBEsol": 0.71, "RPBE": 0.54}, "in r²SCAN": {"parts": [{"part": "Ni adatom", "height over the top": 0.48, "straight beneath": "no atom", "neighbours": {"Si": "1 at 2.14, 1 at 2.42, 1 at 2.44", "Ni": "1 at 2.29, 1 at 2.48"}}], "dumbbell": "Ni and Si share Si's site, 2.14 Å apart.", "other atoms far off any site, with that distance": [["Si", 1.39]]}}, {"form": 5, "energy, eV": {"r²SCAN": 0.75, "PBEsol": 0.8, "RPBE": 0.68}, "in r²SCAN": {"parts": [{"part": "Ni on Si's site", "site's depth under the top": 0.0}, {"part": "Si adatom", "height over the top": 0.45, "straight beneath": "Si, 2.4 down", "neighbours": {"Ni": "1 at 2.21, 2 at 2.38, 1 at 2.41, 1 at 2.61", "Si": "1 at 2.39"}}], "the parts' distances from each other, from an antisite's lattice site": [1.74], "other atoms far off any site, with that distance": [["Ni", 0.99]]}}, {"form": 6, "energy, eV": {"r²SCAN": 0.76, "PBEsol": 0.82, "RPBE": 0.75}, "in r²SCAN": {"parts": [{"part": "Ni on Si's site", "site's depth under the top": 0.0, "moment": 0.76}, {"part": "Si adatom", "height over the top": 0.53, "straight beneath": "Si, 2.4 down", "neighbours": {"Ni": "1 at 2.15, 1 at 2.30, 1 at 2.44, 1 at 2.47, 1 at 2.57", "Si": "1 at 2.42"}}], "the parts' distances from each other, from an antisite's lattice site": [2.01]}}], "hops, with energies likewise": [{"hop": 1, "from form": 1, "to form": 2, "moves": ["Ni goes 2.96 Å"], "saddle, eV": {"r²SCAN": 0.45, "PBEsol": 0.48, "RPBE": 0.4}}, {"hop": 2, "from form": 4, "to form": 2, "moves": ["Ni goes 1.41 Å", "Si goes 1.34 Å, from off the sites to Si's site"], "saddle, eV": {"r²SCAN": 0.62, "PBEsol": 0.73, "RPBE": 0.55}}, {"hop": 3, "from form": 1, "to form": 2, "moves": ["Ni goes 2.93 Å"], "saddle, eV": {"r²SCAN": 0.67, "PBEsol": 0.72, "RPBE": 0.59}, "r²SCAN Vineyard prefactor from form 1, THz": 6.1}, {"hop": 4, "from form": 4, "to form": 3, "moves": ["Si goes 1.94 Å", "Ni goes 1.03 Å, from off the sites to Si's site"], "saddle, eV": {"r²SCAN": 0.7, "PBEsol": 0.74, "RPBE": 0.63}}, {"hop": 5, "from form": 4, "to form": 1, "moves": ["Ni goes 1.76 Å", "Si goes 1.28 Å, from off the sites to Si's site"], "saddle, eV": {"r²SCAN": 0.73, "PBEsol": 0.82, "RPBE": 0.67}, "r²SCAN Vineyard prefactor from form 1, THz": 4.0}, {"hop": 6, "from form": 6, "to form": 5, "moves": ["Ni goes 0.71 Å, from Si's site to off the sites"], "saddle, eV": {"r²SCAN": 0.78, "PBEsol": 0.83, "RPBE": 0.75}, "r²SCAN Vineyard prefactor from form 1, THz": 19.0}, {"hop": 7, "from form": 2, "to form": 5, "moves": ["Si goes 1.7 Å, from Si's site to off the sites", "Ni goes 1.12 Å"], "saddle, eV": {"r²SCAN": 0.79, "PBEsol": 0.86, "RPBE": 0.7}}, {"hop": 8, "from form": 2, "to form": 6, "moves": ["Si goes 2.0 Å, from Si's site to off the sites", "Ni goes 1.96 Å, from off the sites to Si's site"], "saddle, eV": {"r²SCAN": 0.98, "PBEsol": 1.08, "RPBE": 0.8}, "r²SCAN Vineyard prefactor from form 1, THz": 7.1}, {"hop": 9, "from form": 2, "to form": 1, "moves": ["Ni goes 3.16 Å"], "saddle, eV": {"r²SCAN": 1.0, "PBEsol": 1.06, "RPBE": 0.85}, "r²SCAN Vineyard prefactor from form 1, THz": 11.0}, {"hop": 10, "from form": 2, "to form": 1, "moves": ["Ni goes 3.5 Å"], "saddle, eV": {"r²SCAN": 1.03, "PBEsol": 1.05, "RPBE": 0.89}, "r²SCAN Vineyard prefactor from form 1, THz": 53.0}], "directions": {"along [100]": {"the hops in one period of r²SCAN's route, each in some orientation and sense": [8, 6, 7, 3, 1], "limiting hop": {"r²SCAN": 8, "PBEsol": 10, "RPBE": 8}, "migration barrier, eV": {"r²SCAN": 0.98, "PBEsol": 1.05, "RPBE": 0.8, "spread": "0.25 eV, or 26% of their mean size"}, "activation energy, with its formation, eV": {"r²SCAN": 2.11, "PBEsol": 2.14, "RPBE": 1.77, "spread": "0.36 eV, or 18% of their mean size"}, "rates": {"r²SCAN unstable mode, i THz": 3.1, "r²SCAN Vineyard prefactor from form 1, in the fixed cell, THz": 7.1, "prefactor in a method with another limiting hop or lowest form, from r²SCAN's vibrations of those, as used, THz": {"PBEsol": 53.0}, "log10 of the passages over one such saddle each way, per second, over the number of defects in the lowest form": {"100 °C": {"r²SCAN": -0.4, "PBEsol": -0.4, "RPBE": 2.0, "spread": 2.4}, "300 °C": {"r²SCAN": 4.2, "PBEsol": 4.5, "RPBE": 5.8, "spread": 1.6}, "400 °C": {"r²SCAN": 5.5, "PBEsol": 5.9, "RPBE": 6.8, "spread": 1.3}}}, "log10 of the defect's own diffusion coefficient at 300 °C, in cm²/s": {"r²SCAN": -9.7, "PBEsol": -10.0, "RPBE": -8.4}, "log10 of δD, in cm³/s": {"100 °C": {"r²SCAN": -37.8, "PBEsol": -37.8, "RPBE": -33.6, "spread": 4.2}, "300 °C": {"r²SCAN": -27.7, "PBEsol": -27.7, "RPBE": -25.1, "spread": 2.6}, "400 °C": {"r²SCAN": -24.9, "PBEsol": -24.9, "RPBE": -22.7, "spread": 2.2}}, "limiting saddle, in r²SCAN": {"moving atoms": [{"element": "Si", "off the straight line": 0.07, "neighbours": {"Ni": "1 at 2.15, 1 at 2.26, 1 at 2.34", "Si": "1 at 2.37"}, "Bader charge": 0.44}, {"element": "Ni", "off the straight line": 0.2, "neighbours": {"Si": "1 at 2.15, 1 at 2.17", "Ni": "1 at 2.43, 1 at 2.54"}, "Bader charge": -0.27}], "structure": {"elements, in order": "Si24Ni16Si32Ni33", "positions": [[11.8635, -1.8828, 6.5], [11.1356, -5.1312, 6.5], [14.419, -3.475, 7.4558], [13.6911, -0.2266, 7.4558], [11.8635, -0.1616, 9.3671], [11.1356, -3.41, 9.3671], [16.9744, -1.8828, 6.5], [6.0247, 1.3656, 6.5], [9.3081, 3.0218, 7.4558], [18.802, -0.2266, 7.4558], [16.9744, -0.1616, 9.3671], [6.0247, 3.0868, 9.3671], [11.8635, 4.614, 6.5], [11.1356, 1.3656, 6.5], [14.419, 3.0218, 7.4558], [3.4692, -0.2266, 7.4558], [1.6417, -0.1616, 9.3671], [11.1356, 3.0868, 9.3671], [6.7526, -1.8828, 6.5], [16.2465, 1.3656, 6.5], [9.3081, -3.475, 7.4558], [8.5802, -0.2266, 7.4558], [6.7526, -0.1616, 9.3671], [6.0247, -3.41, 9.3671], [10.2611, -1.5266, 8.2363], [12.7381, -4.775, 8.2363], [10.1826, -5.3584, 8.5866], [12.8165, -2.11, 8.5866], [15.372, -1.5266, 8.2363], [7.6271, 1.7218, 8.2363], [5.0717, 1.1384, 8.5866], [7.7056, 4.3868, 8.5866], [10.2611, 4.9703, 8.2363], [12.7381, 1.7218, 8.2363], [10.1826, 1.1384, 8.5866], [12.8165, 4.3868, 8.5866], [5.1501, -1.5266, 8.2363], [7.6271, -4.775, 8.2363], [15.2935, 1.1384, 8.5866], [7.7056, -2.11, 8.5866], [14.408, -1.8202, 10.3375], [3.4743, 1.4369, 10.3288], [11.8487, -5.0348, 12.249], [11.1586, -1.7694, 12.2255], [4.1714, -0.2604, 13.1107], [13.7067, -3.5176, 13.2669], [11.911, -3.5312, 14.9815], [0.8649, -0.2757, 14.9769], [9.3033, 4.6776, 10.3417], [8.5851, 1.4302, 10.3384], [6.7058, 1.4769, 12.2284], [16.2843, -1.7714, 12.2259], [9.2761, -0.2917, 13.2741], [8.5828, 2.962, 13.2721], [6.777, 2.9562, 15.0021], [4.9799, -0.2543, 15.337], [4.1893, -1.8377, 10.3239], [13.7061, 1.4209, 10.3346], [11.8356, 1.4737, 12.2082], [11.1758, 4.7185, 12.2345], [14.4039, -0.2788, 13.2624], [13.6842, 2.9642, 13.2445], [11.8987, 2.963, 14.9766], [11.0951, -0.2666, 14.9516], [9.2922, -1.8174, 10.3463], [8.5954, -5.0651, 10.3405], [16.9528, 1.4723, 12.2254], [6.0576, -1.7693, 12.2304], [19.4974, -0.2777, 13.2801], [8.5977, -3.5147, 13.2876], [6.7373, -3.4664, 14.9231], [16.1974, -0.2649, 14.9675], [10.2566, -6.3854, 11.1498], [12.7398, -3.1415, 11.1414], [10.1799, -3.7078, 11.4586], [12.8271, -0.462, 11.4471], [10.3014, -4.8428, 13.9735], [12.7132, -1.5916, 13.9728], [10.2327, -2.2305, 14.2162], [2.6007, 1.0097, 14.2752], [5.1537, 0.1093, 11.0744], [7.6266, 3.3646, 11.1317], [5.0607, 2.7902, 11.4606], [17.9388, -0.4603, 11.4489], [5.1259, 1.6625, 13.9972], [17.8214, -1.5983, 14.014], [15.333, -2.2075, 14.1967], [7.6717, 1.031, 14.1434], [10.2564, 0.1133, 11.1361], [12.7365, 3.3516, 11.1111], [10.1717, 2.7951, 11.4506], [2.594, -0.467, 11.424], [10.3013, 1.659, 13.9412], [12.7312, 4.9149, 14.0028], [10.2244, 4.2714, 14.2082], [12.7835, 1.0256, 14.1941], [15.3773, 0.1121, 11.1324], [7.6305, -3.1409, 11.1413], [15.2889, 2.7942, 11.4517], [7.7073, -0.4453, 11.4661], [15.3881, 1.6639, 13.9551], [7.566, -1.6034, 13.9504], [5.0355, -2.1967, 14.1892], [17.8806, 1.0446, 14.2237], [6.3499, 1.1777, 16.1739]]}}}, "across [100]": {"the hops in one period of r²SCAN's route, each in some orientation and sense": [3, 1, 3, 1], "limiting hop": {"r²SCAN": 3, "PBEsol": 3, "RPBE": 3}, "migration barrier, eV": {"r²SCAN": 0.67, "PBEsol": 0.72, "RPBE": 0.59, "spread": "0.13 eV, or 20% of their mean size"}, "activation energy, with its formation, eV": {"r²SCAN": 1.79, "PBEsol": 1.81, "RPBE": 1.56, "spread": "0.25 eV, or 14% of their mean size"}, "rates": {"r²SCAN unstable mode, i THz": 2.1, "r²SCAN Vineyard prefactor from form 1, in the fixed cell, THz": 6.1, "log10 of the passages over one such saddle each way, per second, over the number of defects in the lowest form": {"100 °C": {"r²SCAN": 3.8, "PBEsol": 3.0, "RPBE": 4.8, "spread": 1.8}, "300 °C": {"r²SCAN": 6.9, "PBEsol": 6.4, "RPBE": 7.6, "spread": 1.2}, "400 °C": {"r²SCAN": 7.8, "PBEsol": 7.4, "RPBE": 8.4, "spread": 1.0}}}, "log10 of the defect's own diffusion coefficient at 300 °C, in cm²/s": {"r²SCAN": -8.0, "PBEsol": -8.5, "RPBE": -7.3}, "log10 of δD, in cm³/s": {"100 °C": {"r²SCAN": -34.5, "PBEsol": -34.8, "RPBE": -31.4, "spread": 3.4}, "300 °C": {"r²SCAN": -26.0, "PBEsol": -26.2, "RPBE": -24.0, "spread": 2.2}, "400 °C": {"r²SCAN": -23.7, "PBEsol": -23.9, "RPBE": -22.0, "spread": 1.9}}, "limiting saddle, in r²SCAN": {"moving atoms": [{"element": "Ni", "off the straight line": 0.84, "neighbours": {"Si": "1 at 2.18, 1 at 2.83", "Ni": "1 at 2.31, 1 at 2.41"}, "Bader charge": -0.02, "moment": 0.61}], "structure": {"elements, in order": "Si24Ni16Si32Ni33", "positions": [[11.8635, -1.8828, 6.5], [11.1356, -5.1312, 6.5], [14.419, -3.475, 7.4558], [13.6911, -0.2266, 7.4558], [11.8635, -0.1616, 9.3671], [11.1356, -3.41, 9.3671], [16.9744, -1.8828, 6.5], [6.0247, 1.3656, 6.5], [9.3081, 3.0218, 7.4558], [18.802, -0.2266, 7.4558], [16.9744, -0.1616, 9.3671], [6.0247, 3.0868, 9.3671], [11.8635, 4.614, 6.5], [11.1356, 1.3656, 6.5], [14.419, 3.0218, 7.4558], [3.4692, -0.2266, 7.4558], [1.6417, -0.1616, 9.3671], [11.1356, 3.0868, 9.3671], [6.7526, -1.8828, 6.5], [16.2465, 1.3656, 6.5], [9.3081, -3.475, 7.4558], [8.5802, -0.2266, 7.4558], [6.7526, -0.1616, 9.3671], [6.0247, -3.41, 9.3671], [10.2611, -1.5266, 8.2363], [12.7381, -4.775, 8.2363], [10.1826, -5.3584, 8.5866], [12.8165, -2.11, 8.5866], [15.372, -1.5266, 8.2363], [7.6271, 1.7218, 8.2363], [5.0717, 1.1384, 8.5866], [7.7056, 4.3868, 8.5866], [10.2611, 4.9703, 8.2363], [12.7381, 1.7218, 8.2363], [10.1826, 1.1384, 8.5866], [12.8165, 4.3868, 8.5866], [5.1501, -1.5266, 8.2363], [7.6271, -4.775, 8.2363], [15.2935, 1.1384, 8.5866], [7.7056, -2.11, 8.5866], [14.4162, -1.8079, 10.351], [3.4782, 1.4249, 10.3392], [11.8437, -5.0241, 12.2128], [11.1532, -1.7771, 12.218], [4.1751, -0.2974, 13.2691], [13.7214, -3.5348, 13.2719], [11.8872, -3.5488, 14.9562], [0.883, -0.2925, 14.9629], [9.3034, 4.6718, 10.3393], [8.5863, 1.4214, 10.3324], [6.726, 1.4696, 12.218], [16.2962, -1.8024, 12.2461], [9.2621, -0.2957, 13.2689], [8.591, 2.9876, 13.2789], [6.7836, 2.962, 14.9826], [5.9805, -0.3002, 14.9633], [4.1897, -1.8255, 10.3327], [13.7011, 1.415, 10.3365], [11.8139, 1.4768, 12.2008], [11.1791, 4.7019, 12.2441], [14.3891, -0.3343, 13.2983], [13.6734, 2.9779, 13.2089], [11.9511, 2.8997, 15.0335], [11.0658, -0.278, 14.9767], [9.3074, -1.8212, 10.3353], [8.6078, -5.0754, 10.3263], [17.0212, 1.483, 12.1461], [6.0631, -1.7876, 12.231], [19.5151, -0.3371, 13.2788], [8.5813, -3.5446, 13.2948], [6.6871, -3.645, 14.9843], [16.2069, -0.1997, 15.0706], [10.2675, -6.399, 11.1462], [12.7463, -3.1358, 11.1407], [10.1784, -3.7092, 11.4478], [12.8156, -0.4608, 11.4538], [10.2907, -4.8689, 13.9456], [12.6795, -1.6183, 13.9734], [10.2088, -2.2397, 14.1984], [2.5602, 1.009, 14.1979], [5.1459, 0.1005, 11.1371], [7.6299, 3.3491, 11.1226], [5.0664, 2.7819, 11.4415], [17.9433, -0.4795, 11.4444], [5.1784, 1.6411, 13.9757], [17.7937, -1.5898, 14.0549], [15.3316, -2.2215, 14.2299], [7.6562, 1.0198, 14.2069], [10.2474, 0.1091, 11.1361], [12.7298, 3.3549, 11.0976], [10.1587, 2.7921, 11.4475], [2.6023, -0.4682, 11.45], [10.2737, 1.6445, 13.9607], [12.7236, 4.8805, 14.0149], [10.2538, 4.2353, 14.2355], [12.7529, 0.982, 14.1684], [15.3688, 0.1163, 11.1961], [7.643, -3.1321, 11.1229], [15.2929, 2.7918, 11.4222], [7.7095, -0.467, 11.4414], [15.4012, 1.66, 13.7028], [7.5833, -1.6261, 14.0029], [5.0976, -2.2478, 14.2022], [17.906, 0.9901, 14.1549], [4.3342, 7.5456, 15.7607]]}}}}, "for reference, copper's adatom on (111), calculated alike": {"migration barrier, eV": {"r²SCAN": 0.05, "PBEsol": 0.05, "RPBE": 0.05}, "activation energy, with its formation, eV": {"r²SCAN": 0.94, "PBEsol": 0.99, "RPBE": 0.75}}, "doubts": ["Some of these results are doubtful; see the notes after them."], "notes_on_the_results": {"doubts": ["The search found other magnetic states, lower by up to 0.07 eV in r²SCAN. Their energies are used, but their structures weren't relaxed again. r²SCAN tends to overstate metals' magnetism."]}, "run_times": ["r²SCAN relaxation of the crystal, and its stresses in each functional, in the DFT code (8 atoms): 118 s on 16 vCPUs (AMD EPYC).", "r²SCAN relaxation of the clean face in the DFT code (26 atoms): 26 s on 16 vCPUs (AMD EPYC).", "r²SCAN relaxation (104 atoms): 48 s on 16 vCPUs (AMD EPYC).", "r²SCAN single point, with a search for lower electronic states, in the DFT code (104 atoms): 541 s on 16 vCPUs (AMD EPYC).", "PBEsol single point, with a search for lower electronic states, in the DFT code (104 atoms): 213 s on 16 vCPUs (AMD EPYC).", "RPBE single point, with a search for lower electronic states, in the DFT code (104 atoms): 314 s on 16 vCPUs (AMD EPYC).", "r²SCAN vibrations in the DFT code, 5 runs (104 to 105 atoms): 68 to 465 s each on one H200.", "search for forms and paths on a learned potential (105 atoms): 1,022 s on 16 vCPUs (Intel Xeon).", "r²SCAN single points on proposed structures in the DFT code, 4 runs (105 atoms): 15 to 24 s each on one H200.", "r²SCAN single points on proposed structures in the DFT code (105 atoms): 19 s on one H100.", "r²SCAN relaxation, 9 runs (105 atoms): 9 to 14 s each on one H200.", "r²SCAN climbing-image elastic band in the DFT code, 12 runs (105 atoms): 21 to 40 s each on one H200.", "r²SCAN climbing-image elastic band in the DFT code, 3 runs (105 atoms): 30 to 33 s each on one H100.", "r²SCAN relaxation (105 atoms): 11 s on one H100.", "r²SCAN single point, with a search for lower electronic states, in the DFT code, 14 runs (105 atoms): 31 to 52 s each on one H200.", "PBEsol single point, with a search for lower electronic states, in the DFT code, 12 runs (105 atoms): 15 to 24 s each on one H200.", "RPBE single point, with a search for lower electronic states, in the DFT code (105 atoms): 19 s on one H100.", "RPBE single point, with a search for lower electronic states, in the DFT code, 15 runs (105 atoms): 15 to 25 s each on one H200.", "PBEsol single point, with a search for lower electronic states, in the DFT code, 4 runs (105 atoms): 15 to 18 s each on one H100.", "r²SCAN single point, with a search for lower electronic states, in the DFT code, 2 runs (105 atoms): 39 to 44 s each on one H100."]}